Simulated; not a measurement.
{"formula": "Sr2FePuO6", "space_group": "P2_1/c", "property": "band gap", "method": {"name": "HSE06, without phonons or spin–orbit coupling", "program": "dft", "known_error": "We have no test on such magnets, and in our tests on four magnetic dioxides of actinides HSE06 missed the measured gap by 0.3 eV on average."}, "notes": ["The least direct gap is taken within one spin.", "Excitations within a partly filled d shell can absorb light far below this gap.", "Spin–orbit coupling, which is left out, splits a partly filled f shell, and may change this gap markedly.", "Coordinates of k are in the reciprocal axes of the conventional cell.", "The remaining notes are on the crystal's structure and ground state.", "A partly filled 5f shell has several states in r²SCAN, and a calculation can end in one that is up to 0.1 eV per atom above the lowest, with another gap and another ranking of the magnetic orders.", "r²SCAN puts the filled 5f levels of plutonium too high and the empty ones too low, so the real gap may be much wider than r²SCAN's, as it was by 1.5 to 2 eV in our tests of three dioxides.", "r²SCAN+U can choose the wrong magnetic order, or give one to a crystal that really has none."], "caution": "The crystal's structure or ground state is in some doubt; see the notes after the results.", "values": {"band_gap_eV": 2.68, "gap_type": "indirect", "valence_top_at": "zone-boundary point k = (0.5, 0, 0)", "conduction_bottom_at": "zone-boundary point k = (0.5, 0.5, −0.5)", "least_direct_gap_eV": 2.71, "least_direct_gap_at": "zone-boundary point k = (0.5, 0, 0)", "band_gap_with_spin_orbit_eV": null, "sizes_of_the_largest_moments_within_atomic_spheres_μB": {"Fe": 4.03, "Pu": 2.98}}, "structure": {"cell": {"a": 5.77, "b": 5.777, "c": 9.971, "beta": 125.14}, "sites": [["Sr", "4e", 0.2425, 0.0298, 0.7488], ["Fe", "2a", 0, 0, 0], ["Pu", "2d", 0.5, 0, 0.5], ["O", "4e", 0.1754, 0.2226, 0.4643], ["O", "4e", 0.2384, 0.7116, 0.463], ["O", "4e", 0.3119, 0.0136, 0.2431]], "relaxed_in": "r²SCAN+U (U = 2.5 eV on Fe)", "starting_structure": "a calculated one from the Alexandria database"}, "ground_state": {"method": "r²SCAN+U", "program": "dft", "energy_above_hull_meV_per_atom": 24, "band_gap_eV": 1.0, "band_gap_with_spin_orbit_eV": 1.05, "magnetic_order": "ferromagnetic"}, "notes_on_the_results": {"notes": ["Both edges belong to the majority spin.", "HSE06 with spin–orbit coupling isn't set up here for magnets. The change that the coupling makes in r²SCAN+U would leave a gap of 2.72 eV, but what it does to this partly filled shell there needn't hold in HSE06.", "The remaining notes are on the crystal's structure and ground state.", "The ground state's moments on plutonium are the spins alone, without the orbital moments that spin–orbit coupling brings. The real moments on plutonium, and their order, may be quite different, or they may vanish."]}, "run_times": {"this_property": ["HSE06 single point with band energies, 2 runs (20 atoms, 30 k-points, bands at 6 k-points, spin-polarised): 26 to 32 min each on 16 vCPUs (Intel Xeon).", "PBEsol+U single point, 2 runs (20 atoms, 8 k-points, spin-polarised): 19 to 47 s each on 4 vCPUs (Intel Xeon).", "PBEsol+U search for the lowest filling of the orbitals (20 atoms, 8 k-points, spin-polarised, light settings): 90 s on 4 vCPUs (Intel Xeon).", "Together these used 16 vCPU-hours."]}}